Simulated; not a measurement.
{"formula": "MgSeO4", "space_group": "Cmcm", "property": "point defect", "of": {"defect": "N on O's site", "site": ["O", "8g", 0.2472, 0.4717, 0.25]}, "method": {"name": "r²SCAN supercell at one k-point, searched from several starting structures in PBEsol, corrected for its size, and set against HSE06's band edges", "program": "VASP 6.6.1, with our DFT code for the band edges and the permittivity, and pydefect 0.10.1 for the correction", "known_error": "Twenty-four acceptors' levels were 0.26 eV from measured ones on average, and mostly too deep; formation energies were 0.5 eV off for Schottky and Frenkel pairs, nearly all in halides, and a like calculation of neutral oxygen vacancies was 0.8 eV off."}, "notes": ["Charges from +1 to −1 were calculated, in a supercell of 96 atoms whose images lie 10.9 Å apart. There, at one mean-value k-point, away from Γ, VASP relaxed nine defect structures with PBEsol, and then, with r²SCAN, the best at each charge that the defect held. A relaxation stops, often at its first step in the second functional, once it is predicted to gain under 4 meV more in the first or 8 meV in the second, and that gain is counted. One that runs out of steps may have up to 50 meV left. The size correction (after Kumagai and Oba) uses a static permittivity of 5.5 to 9.4 by axis. Of two sites it is on the one that is lowest at a charge of −1, by 0.36 eV in PBEsol. Its other charges were started only there, and on another site its levels may differ.", "The remaining notes are on the crystal's structure and ground state.", "The gap in r²SCAN is typically 20 to 30% too narrow, by our tests."], "caution": "Some of these results are doubtful; see the notes after them.", "structure": {"cell": {"a": 5.441, "b": 8.197, "c": 6.504}, "sites": [["Mg", "4a", 0, 0, 0], ["Se", "4c", 0, 0.3517, 0.25], ["O", "8f", 0, 0.2444, 0.0406], ["O", "8g", 0.2472, 0.4717, 0.25]], "relaxed_in": "r²SCAN", "starting_structure": "a calculated one from the Materials Project"}, "values": {"host_band_gap_eV": 5.34, "stable_charges": [0, -1], "further_charges_may_be_stable": true, "transition_levels": [{"charges": "0/-1", "above_valence_band_eV": 2.92, "below_conduction_band_eV": 2.43}], "formation_energy_with_fermi_level_at_valence_band_top_eV": {"0": 5.06, "-1": 7.97}, "formation_energy_with_fermi_level_in_mid_gap_eV": 5.06, "growth_for_these_energies": {"chemical_potentials_from_elements_at_0_K_eV": {"N": -1.03, "O": -0.45}, "in_equilibrium_with": ["N₂ gas at 1000 K and 1 bar", "solid MgSeO₃ (structure by analogy)"]}, "unpaired_electrons": {"0": 1, "-1": 0}, "capture_of_a_carrier": {"charge_before": -1, "captures": "hole", "zero_phonon_line_eV": 2.92, "relaxation_energy_eV": 1.15, "mean_phonon_energy_meV": 71, "huang_rhys_factor": 16.3, "classical_barrier_to_nonradiative_capture_eV": 0.68, "emission_peak_if_radiative_eV": 1.76, "emission_width_at_300_K_eV": 0.72}}, "ground_state": {"method": "r²SCAN", "program": "our DFT code", "energy_above_hull_meV_per_atom": 0, "magnetic_order": "none"}, "notes_on_the_results": {"notes": ["Aligned by the mean electrostatic potential, HSE06's valence-band top lies 0.88 eV below r²SCAN's, and its conduction-band bottom 0.48 eV above r²SCAN's, whose gap is 3.99 eV with the supercell's settings. Unless it is said below, a deep level stays put while those edges move, so its depth changes by that edge's shift.", "At a charge of −1, it has 1 Se at 1.64 Å and 2 Mg at 2.05 Å, where O had 1 Se at 1.67 Å and 2 Mg at 2.14 Å. At a charge of 0, with one unpaired electron and 81% of the atoms' spin on one N, it has 1 Se at 1.75 Å and 2 Mg at 2.17 Å, where O had 1 Se at 1.67 Å and 2 Mg at 2.14 Å. At a charge of +1, it has 1 Se at 1.74 Å and 2 Mg at 2.18 Å, where O had 1 Se at 1.67 Å and 2 Mg at 2.14 Å.", "By these energies the crystal can't form from O₂ at 1000 K and 1 bar (−1.10 eV for O), so the growth that needs the least of that gas is taken, whether or not it is the best.", "At a charge of −1 the defect can capture a hole from the valence-band top, which frees 2.92 eV. The atoms then move, by 1.9 amu^½ Å in mass-weighted distance, and give 1.15 eV to phonons, so the emission peaks at 1.76 eV. Of that relaxation, 0.39 eV is the correction for the cell's size, mostly for the ions' polarisation beyond it. The motion and its forces are only those within the cell. By the forces that set off that motion, the phonons' mean energy is 71 meV, and so the Huang–Rhys factor is 16. That makes the band 0.67 eV wide at half its height in the cold, and 0.72 eV at 300 K. The two states' parabolas cross 0.68 eV up, which is the classical barrier to capture without light. Any error in HSE06's gap passes into these energies. Stiff modes rule the phonons' mean energy, so the Huang–Rhys factor is a lower bound. The hole is taken from its band's edge, though by this method it first traps itself in this crystal, by 0.73 eV, which would lower the zero-phonon line by as much. In our tests in GaN, this method's emission peaks were 0.15 to 0.9 eV too low.", "At a charge of +1, but for the move of the valence-band top to HSE06's, holes are bound hardly more deeply than in the perfect crystal, if at all, and may lie on the host. So that charge isn't counted. Whether a charge more positive than 0 is stable isn't known, since that turns on an energy that this method can't give.", "These numbers aren't settled, and are only for information. With the Fermi level at the valence-band top, the formation energy came out at 5.05 eV at a charge of +1. Counted from the valence-band top, the runs put the level (+1/0) at 0.01 eV.", "Only the nearest neighbours are listed, so longer bonds may be left out. HSE06 often makes so wide a gap too narrow, by a few tenths of an eV or, in the widest, by over 2 eV, so levels may lie further from one edge or both than is given, and one just inside the true gap may be missed. The edges' error also passes into the formation energies of charged states, and of those with a shallow or localised carrier."]}, "run_times": {"this_property": ["Our DFT code, r²SCAN single point (12 atoms, 60 k-points): 7 s on 4 vCPUs (AMD EPYC).", "Our DFT code, HSE06 single point with band energies (12 atoms, 45 k-points, bands at 2 k-points): 25 s on 16 vCPUs (AMD EPYC).", "Our DFT code, r²SCAN single point with band energies (12 atoms, 180 k-points, bands at 4 k-points): 11 s on 4 vCPUs (AMD EPYC).", "Our DFT code, r²SCAN DFPT Γ-point phonons, permittivity and Born charges with their ground state (12 atoms, 60 k-points, further k-points of its own for the field's response): 22 s on 16 vCPUs (AMD EPYC).", "pydefect, finite-size charge corrections, 10 runs: 2 to 3 s each on 4 vCPUs (AMD EPYC), summing to 24 s.", "Its runs, timed or not, include those on the perfect crystal, and any on an element, but not those behind its hull of competing phases."]}}